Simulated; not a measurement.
{"formula": "ZnIn2Se4", "space_group": "P-42m", "property": "infrared spectrum", "method": {"name": "r²SCAN+rVV10, from the harmonic vibrations at Γ and the Born charges, with the response to a field in r²SCAN", "program": "dft", "known_error": "In our tests of r²SCAN on 200 measured infrared and Raman lines of 41 crystals, half of the frequencies were within 1.6% and nine in ten within 7%, soft ones worst, but no intensity was compared with a measurement."}, "notes": ["By symmetry, the optical modes are 2A1 + B1, seen in Raman spectra alone; 3B2 + 5E, seen in both Raman and infrared spectra; and 2A2, seen in neither.", "Only a few kinds of bond are examined in naming a mode's motion, so it may also stretch others.", "The lines are at their harmonic, transverse frequencies. Stability away from Γ wasn't calculated. Intensities are areas, averaged over directions and for a mole of the formula as it's written. A relative one has the largest as 100, and is null where symmetry forbids the line. Brackets give the direction of the field that is absorbed. Only the main shares of the kinetic energy are given.", "The remaining notes are on the crystal's structure and ground state.", "The gap in r²SCAN+rVV10 is typically 20 to 30% too narrow, by our tests."], "structure": {"cell": {"a": 5.76, "c": 5.657}, "sites": [["Zn", "1a", 0, 0, 0], ["In", "2f", 0.5, 0, 0.5], ["Se", "4n", 0.2632, 0.2632, 0.2155]], "relaxed_in": "r²SCAN+rVV10", "starting_structure": "a calculated one from the Alexandria database"}, "values": {"infrared_active_lines": 8, "strongest_line_cm-1": 192, "its_intensity_km_per_mol": 329, "total_intensity_km_per_mol": 1223, "highest_polar_longitudinal_frequency_cm-1": 241, "lines": [{"frequency_cm-1": 54, "symmetry": "A2", "relative_intensity": null, "raman_active": false, "kinetic_energy": "In 64%, Se 36%"}, {"frequency_cm-1": 62, "symmetry": "E (⊥ c)", "relative_intensity": 2, "raman_active": true, "kinetic_energy": "Se 42%, In 31%, Zn 27%"}, {"frequency_cm-1": 83, "symmetry": "E (⊥ c)", "relative_intensity": 14, "raman_active": true, "kinetic_energy": "Se 55%, In 45%"}, {"frequency_cm-1": 86, "symmetry": "B2 (∥ c)", "relative_intensity": 5, "raman_active": true, "kinetic_energy": "Se 60%, Zn 40%"}, {"frequency_cm-1": 147, "symmetry": "A1", "relative_intensity": null, "raman_active": true, "kinetic_energy": "Se 100%"}, {"frequency_cm-1": 170, "symmetry": "B2 (∥ c)", "relative_intensity": 44, "raman_active": true, "kinetic_energy": "Se 52%, Zn 48%", "motion": "stretches Zn–Se"}, {"frequency_cm-1": 190, "symmetry": "A1", "relative_intensity": null, "raman_active": true, "kinetic_energy": "Se 100%"}, {"frequency_cm-1": 192, "symmetry": "E (⊥ c)", "relative_intensity": 100, "raman_active": true, "kinetic_energy": "Se 61%, In 39%", "motion": "stretches In–Se"}, {"frequency_cm-1": 199, "symmetry": "B1", "relative_intensity": null, "raman_active": true, "kinetic_energy": "Se 100%", "motion": "stretches In–Se"}, {"frequency_cm-1": 206, "symmetry": "E (⊥ c)", "relative_intensity": 68, "raman_active": true, "kinetic_energy": "Zn 61%, Se 37%", "motion": "stretches Zn–Se"}, {"frequency_cm-1": 210, "symmetry": "E (⊥ c)", "relative_intensity": 70, "raman_active": true, "kinetic_energy": "Se 54%, In 45%", "motion": "stretches In–Se"}, {"frequency_cm-1": 216, "symmetry": "A2", "relative_intensity": null, "raman_active": false, "kinetic_energy": "Se 64%, In 36%", "motion": "stretches In–Se"}, {"frequency_cm-1": 216, "symmetry": "B2 (∥ c)", "relative_intensity": 68, "raman_active": true, "kinetic_energy": "In 61%, Se 37%", "motion": "stretches In–Se"}]}, "ground_state": {"method": "r²SCAN+rVV10", "program": "dft", "energy_above_hull_meV_per_atom": 0, "magnetic_order": "none"}, "notes_on_the_results": {"notes": ["The Born charges, as means over directions and each element's atoms, are 2.04 for Zn, 2.85 for In and −1.93 for Se. A line's dipole needn't follow from the mean Born charges, since their principal values run from −2.54 to −1.01 for Se."]}, "run_times": {"this_property": ["r²SCAN+rVV10 finite-difference Γ-point phonons with their ground state (7 atoms, 128 k-points): 38 s on 16 vCPUs (AMD EPYC).", "r²SCAN DFPT permittivity and Born charges with their ground state (7 atoms, 128 k-points, 432-point k-mesh for the density and further k-points of its own for the field's response): 43 s on 16 vCPUs (AMD EPYC).", "Together these used 22 vCPU-minutes."]}}